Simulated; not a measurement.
{"formula": "CaPbTi2O6", "space_group": "Amm2", "property": "Bader charges", "method": {"name": "r²SCAN, with Bader's analysis of the density", "program": "our DFT code", "known_error": "In our tests on over 100 crystals, our DFT code's and VASP's mean charges of an element differed by 0.01 e in the median, and by about 0.3 e at most, in perchlorates, where our DFT code's match a calculation with all the electrons."}, "notes": ["Sites are numbered by element in the order of the structure's list, and are given only where an element's atoms differ by 0.05 e or more.", "A Bader charge is not an oxidation state: in a salt it's usually smaller, and in an alloy it also counts how the atoms share the space.", "Our own script averages the atoms' charges, and gives any maximum of the density on a bond between two like atoms of a non-metal or metalloid to those atoms.", "The values leave out spin–orbit coupling.", "The remaining notes are on the crystal's structure and ground state.", "The gap in r²SCAN is typically 20 to 30% too narrow, by our tests."], "values": {"mean_charges_e": {"Ca": 1.63, "Pb": 1.4, "Ti": 2.28, "O": -1.27}, "charges_of_unlike_sites_e": {"O1": -1.3, "O2": -1.27, "O3": -1.29, "O4": -1.22}, "mean_basin_volumes_Å3": {"Ca": 12.1, "Pb": 20.0, "Ti": 7.3, "O": 13.4}}, "structure": {"cell": {"a": 3.752, "b": 7.552, "c": 8.99}, "sites": [["Ca", "2a", 0, 0, 0], ["Pb", "2a", 0, 0, 0.477], ["Ti", "4e", 0.5, 0.2453, 0.7131], ["O", "2b", 0.5, 0, 0.1842], ["O", "2b", 0.5, 0, 0.6359], ["O", "4d", 0, 0.2459, 0.6549], ["O", "4e", 0.5, 0.204, 0.9052]], "relaxed_in": "r²SCAN", "starting_structure": "a calculated one from the Materials Project"}, "ground_state": {"method": "r²SCAN", "program": "our DFT code", "energy_above_hull_meV_per_atom": 13, "magnetic_order": "none"}, "run_times": {"this_property": ["Our DFT code, r²SCAN single point with Bader charges (10 atoms, 300 k-points): 38 s on 4 vCPUs (Intel Xeon)."]}}